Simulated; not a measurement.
{"formula": "CsAgGa2Cl8", "space_group": "P-3", "property": "Bader charges", "method": {"name": "r²SCAN+rVV10, with Bader's analysis of the density", "program": "our DFT code", "known_error": "In our tests on over 100 crystals, our DFT code's and VASP's mean charges of an element differed by 0.01 e in the median, and by about 0.3 e at most, in perchlorates, where our DFT code's match a calculation with all the electrons."}, "notes": ["A Bader charge is not an oxidation state: in a salt it's usually smaller, and in an alloy it also counts how the atoms share the space.", "Our own script averages the atoms' charges, and gives any maximum of the density on a bond between two like atoms of a non-metal or metalloid to those atoms.", "The remaining notes are on the crystal's structure and ground state.", "r²SCAN+rVV10 puts Cu's and Ag's filled d levels too high, so such a compound's gap is typically 1 to 2 eV too narrow, and can close."], "values": {"mean_charges_e": {"Cs": 0.89, "Ag": 0.65, "Ga": 1.64, "Cl": -0.6}, "mean_basin_volumes_Å3": {"Cs": 37.0, "Ag": 19.3, "Ga": 11.0, "Cl": 30.8}}, "structure": {"cell": {"a": 6.381, "c": 9.211}, "sites": [["Cs", "1a", 0, 0, 0], ["Ag", "1b", 0, 0, 0.5], ["Ga", "2d", "1/3", "2/3", 0.2518], ["Cl", "2d", "1/3", "2/3", 0.0146], ["Cl", "6g", 0.0019, 0.3449, 0.3238]], "relaxed_in": "r²SCAN+rVV10", "starting_structure": "a calculated one from the Alexandria database"}, "ground_state": {"method": "r²SCAN+rVV10", "program": "our DFT code", "energy_above_hull_meV_per_atom": 0, "magnetic_order": "none"}, "run_times": {"this_property": ["Our DFT code, r²SCAN+rVV10 single point with Bader charges (12 atoms, 150 k-points): 6 s on 16 vCPUs (AMD EPYC)."]}}